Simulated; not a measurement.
{"formula": "In2WO6", "space_group": "P4_2/mnm", "property": "lattice thermal conductivity", "of": {"temperature_K": 600}, "method": {"name": "the phonons' Boltzmann equation with three-phonon, four-phonon and isotope scattering, and wave-like tunnelling between branches, on forces from r²SCAN", "program": "The DFT code, phono3py 4.13 and FourPhonon 1.3, with our own scripts for the force constants", "known_error": "In our test of r²SCAN near 300 K on 7 crystals with such strongly damped phonons, it was typically a factor of 1.4 from the measured value, and mostly too low."}, "notes": ["The crystal is taken as perfectly ordered, and any mixing of its elements on one kind of site, as in a solid solution, would usually lower the conductivity, and greatly if their masses differ widely.", "The conductivity is a mean over directions, for the perfect lattice as it is at 0 K, whether or not that survives to this temperature.", "The force constants were fitted to the forces in 66 randomly displaced supercells, with Born charges found by perturbation theory with r²SCAN.", "The strongest bonds set the cubic forces' share, which says little of a loosely held atom.", "The carriers' medians are weighted by the heat that each mode carries, and that of the free path needn't be the product of the other two. These medians follow whichever modes still carry the heat, so more scattering can raise them.", "Branches are counted from the lowest at each wavevector.", "The phonons' mesh has 405 wavevectors, and a listed mode's share of the heat is that of all its equivalent wavevectors together. The modes nearest Γ also stand for the longer waves that the mesh misses, so their shares, and those of the lowest frequencies, depend on the mesh.", "Tunnelling between branches is in the conductivity, and is left out of the shares of the heat and of the medians.", "The grains' walls are taken to scatter every phonon. The values by axis within one grain have the bulk crystal's tunnelling.", "Wavevectors q are in the reciprocal axes of the conventional cell.", "The values leave out spin–orbit coupling.", "The remaining notes are on the crystal's structure and ground state.", "The gap in r²SCAN is typically 20 to 30% too narrow, by our tests."], "caution": "Some of these results are doubtful; see the notes after them.", "values": {"conductivity_W_per_m_K": 5.6, "conductivity_by_axis_W_per_m_K": {"a": 5.5, "b": 5.5, "c": 5.7}, "isotopically_pure_conductivity_W_per_m_K": 5.6, "conductivity_in_100_nm_grains_W_per_m_K": 4.3, "conductivity_by_axis_within_one_100_nm_grain_W_per_m_K": {"a": 4.4, "b": 4.4, "c": 4.2}, "frequency_below_which_heat_is_carried_in_100_nm_grains_cm-1": {"50%": 84, "90%": 202}, "percent_of_heat_by_the_lowest_three_branches_in_100_nm_grains": 47, "lattice_thermal_diffusivity_mm2_per_s": 1.8, "isochoric_heat_capacity_MJ_per_m3_K": 3.11, "heat_carriers": {"median_free_path_nm": 18, "median_speed_km_per_s": 3.0, "median_lifetime_ps": 4.6, "percent_of_heat_capacity_that_carries_half_the_heat": 1.1}, "frequency_below_which_heat_is_carried_cm-1": {"50%": 65, "90%": 173}, "percent_of_heat_by_frequency_cm-1": {"0 to 50": 37, "50 to 100": 33, "100 to 150": 17, "150 to 200": 5, "200 to 250": 3, "250 to 300": 1, "over 300": 4}, "percent_of_heat_by_branch": {"1": 24, "2": 19, "3": 15, "4": 5, "5": 4, "6": 6, "7 to 54": 27}, "modes_that_carry_the_most_heat": [{"branch": 1, "at": "q = (1/9, 0, 0)", "equivalent_wavevectors": 4, "frequency_cm-1": 23, "speed_km_per_s": 2.9, "lifetime_ps": 77, "percent_of_heat": 4.7}, {"branch": 3, "at": "q = (1/9, 0, 1/5)", "equivalent_wavevectors": 8, "frequency_cm-1": 64, "speed_km_per_s": 6.1, "lifetime_ps": 9.8, "percent_of_heat": 4.4}, {"branch": 1, "at": "q = (1/9, 0, 1/5)", "equivalent_wavevectors": 8, "frequency_cm-1": 33, "speed_km_per_s": 3.1, "lifetime_ps": 33, "percent_of_heat": 3.7}, {"branch": 3, "at": "q = (0, 0, 1/5)", "equivalent_wavevectors": 2, "frequency_cm-1": 50, "speed_km_per_s": 7.0, "lifetime_ps": 22, "percent_of_heat": 3.4}, {"branch": 3, "at": "q = (1/9, 0, 0)", "equivalent_wavevectors": 4, "frequency_cm-1": 42, "speed_km_per_s": 5.4, "lifetime_ps": 16, "percent_of_heat": 3.3}, {"branch": 2, "at": "q = (1/9, 0, 1/5)", "equivalent_wavevectors": 8, "frequency_cm-1": 41, "speed_km_per_s": 4.0, "lifetime_ps": 13, "percent_of_heat": 2.4}, {"branch": 2, "at": "q = (1/9, 0, 0)", "equivalent_wavevectors": 4, "frequency_cm-1": 36, "speed_km_per_s": 4.6, "lifetime_ps": 15, "percent_of_heat": 2.2}, {"branch": 2, "at": "q = (2/9, 1/9, 0)", "equivalent_wavevectors": 8, "frequency_cm-1": 48, "speed_km_per_s": 5.1, "lifetime_ps": 9.1, "percent_of_heat": 2.2}], "heat_capacity_weighted_anharmonic_linewidth_percent_of_frequency": 5.3, "cubic_forces_at_classical_thermal_displacements_percent_of_harmonic": 22, "four_phonon_percent_of_heat_carrying_phonons_scattering": 11, "tunnelling_percent_of_conductivity": 13}, "structure": {"cell": {"a": 4.817, "c": 9.561}, "sites": [["In", "4e", 0, 0, 0.3355], ["W", "2a", 0, 0, 0], ["O", "4f", 0.2829, 0.2829, 0], ["O", "8j", 0.3117, 0.3117, 0.3504]], "relaxed_in": "r²SCAN", "starting_structure": "a calculated one from the Alexandria database"}, "ground_state": {"method": "r²SCAN", "program": "dft", "energy_above_hull_meV_per_atom": 23, "magnetic_order": "none"}, "notes_on_the_results": {"notes": ["The conductivity would be 11% higher without four-phonon scattering, and unchanged in the relaxation-time approximation.", "Our own correction for the longest sound waves, which phono3py's mesh samples poorly, gives 12% of the conductivity.", "Tunnelling isn't calculated again for the mean values without four-phonon scattering, with one isotope of each element and in grains, but is held at 0.73 W/(m K).", "By the fitted force constants, the lowest optical mode at Γ is 68 cm⁻¹, moving the atoms mostly perpendicular to c, with 56% of its kinetic energy on W and 38% on In; and the lowest mode of the waves that double the cell, at Z, is 46 cm⁻¹, moving the atoms mostly perpendicular to c, with 44% of its kinetic energy on W, 43% on In and 13% on O.", "At 600 K its phonons are strongly damped. Heat then also shifts their frequencies, which is left out, and can change the value by a third or more.", "A separate calculation of its harmonic spectrum, by frozen waves, found no imaginary mode at its own wavevectors.", "The remaining notes are on the crystal's structure and ground state.", "The crystal lies 23 meV per atom above another structure of this formula, one built by analogy with a form of Fe₂WO₆, in space group Pbcn."]}, "run_times": {"this_property": ["Drawing of randomly displaced supercells: 2 s on 4 vCPUs (AMD EPYC).", "r²SCAN single point, 60 runs: from 8 s (54 atoms, 12 k-points) to 37 s (90 atoms, 2×2×2 k-mesh) on 16 vCPUs, summing to 16 min.", "r²SCAN single point, 10 runs: from 20 s (54 atoms, 6 k-points) to 29 s (72 atoms, 4 k-points) on 4 vCPUs (AMD EPYC), summing to 4.1 min.", "r²SCAN DFPT permittivity and Born charges with their ground state (18 atoms, 64 k-points, further k-points of its own for the field's response): 24 s on 16 vCPUs (AMD EPYC).", "phono3py and FourPhonon, phonon Boltzmann transport with three-phonon scattering and randomly sampled four-phonon processes, after a fit of force constants to given forces (18 atoms, 405 three-phonon q-points): 2.6 min on 16 vCPUs (Intel Xeon).", "Together these used 5.3 vCPU-hours."]}}